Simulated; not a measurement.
{"formula": "LiTl3O2", "space_group": "C2/m", "property": "orbital make-up of the electronic states", "method": {"name": "r²SCAN+rVV10, with Löwdin's projections of the states", "program": "our DFT code", "known_error": "In our tests on 61 crystals, our DFT code and VASP agreed within 0.05 eV on a centre and 1 point on a share nine times in ten, but another choice of orbitals often changes a share by 10 to 60% of itself, and typically moves a centre by 0.1 eV, or by 0.3 for an early metal's d and 0.7 for a metal's p."}, "notes": ["Our DFT code projects the states on free atoms' orbitals, made orthogonal by Löwdin's method, and our own script averages over energy, so counts and shares are approximate.", "A shell's centre is the mean energy of the middle 80% of its filled states, over all its element's atoms, and its marks are the means around their 10% and 90% points. Its count includes its share of the bonds, so a formally empty shell has one too.", "What a shell has below the lowest energy that is counted, as in the 2s bands of N, O and F, is left out, so its count can be short.", "Energies are from the valence-band top, and states are counted down to −12 eV, or −17 for Tl 6s. A shell may have gaps between its marks, so its centre is a mean and needn't be a level. Weight in a distant band can pull a mark far out, and the centre too.", "The shares of the highest filled and the lowest empty state are means over any states that are degenerate with them. Those within 0.3 eV can differ, since a flatter band nearby can outweigh that state.", "The rest of the states lies in shells that aren't named, such as most elements' outer s, or in no orbital, as between the atoms. Most metals' empty p shells aren't projected on, so their neighbours' counts and shares take in part of that weight.", "These states are calculated without spin–orbit coupling, which would split Tl 6p."], "caution": "The crystal's structure or ground state is in some doubt; see the notes after the results.", "values": {"filled_shells": {"Tl 6s": {"electrons_per_atom": 1.5, "centre_eV": -4.13, "lower_mark_eV": -6.4, "upper_mark_eV": -0.5}, "Tl 6p": {"electrons_per_atom": 1.0, "centre_eV": -2.93, "lower_mark_eV": -6.6, "upper_mark_eV": -0.7}, "O 2p": {"electrons_per_atom": 5.0, "centre_eV": -2.11, "lower_mark_eV": -5.2, "upper_mark_eV": -0.7}}, "shares_within_0.3_eV_of_the_valence_band_top_percent": {"O 2p": 49, "Tl 6s": 36, "Tl 6p": 13, "the rest": 2}, "shares_within_0.3_eV_of_the_conduction_band_bottom_percent": {"Tl 6p": 74, "O 2p": 15, "Tl 6s": 5, "the rest": 7}, "shares_of_the_highest_filled_state_percent": {"O 2p": 42, "Tl 6s": 38, "Tl 6p": 19, "the rest": 2}, "shares_of_the_lowest_empty_state_percent": {"Tl 6p": 77, "O 2p": 16, "the rest": 7}}, "structure": {"cell": {"a": 16.667, "b": 3.331, "c": 8.884, "beta": 109.25}, "sites": [["Li", "4i", 0.0426, 0, 0.1295], ["Tl", "4i", 0.1525, 0, 0.466], ["Tl", "4i", 0.3132, 0, 0.8913], ["Tl", "4i", 0.4367, 0, 0.2651], ["O", "4i", 0.0823, 0, 0.9456], ["O", "4i", 0.4166, 0, 0.7393]], "relaxed_in": "r²SCAN+rVV10", "starting_structure": "a calculated one from the Alexandria database"}, "ground_state": {"method": "r²SCAN+rVV10", "program": "our DFT code", "energy_above_hull_meV_per_atom": 22, "magnetic_order": "none"}, "notes_on_the_results": {"notes": ["The remaining notes are on the crystal's structure and ground state.", "At its size, the gap in r²SCAN+rVV10 is typically 20 to 40% too narrow, by our tests, and can be under half the real one."]}, "run_times": {"this_property": ["Our DFT code, r²SCAN+rVV10 single point with density of states (12 atoms, 192 k-points, 2,023-point k-mesh for the density of states): 41 s on 16 vCPUs (AMD EPYC)."]}}